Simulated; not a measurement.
{"formula": "CuV4S8", "space_group": "F-43m", "property": "electric field gradients and quadrupole couplings", "method": {"name": "r²SCAN", "program": "dft", "known_error": "In our tests on 74 crystals, none a known magnet or with a U, 83 quadrupole couplings lay typically 10% from the measured ones, but small ones can be far off, and in four salts with nearly degenerate d orbitals Fe's Mössbauer splittings were mostly 1.6 to 3 times too large."}, "notes": ["The gradients are for atoms at rest. Vzz is the tensor's principal value of largest size. A coupling is the size of eQVzz/h, for the isotope's tabulated quadrupole moment Q (Stone, IAEA, INDC(NDS)-0833, 2021). A site's number counts its element's sites in the structure's order.", "The gradients are those of the magnetic state, whose order, uneven filling of the orbitals or slight distortion can give a site a gradient or an asymmetry that the structure's symmetry forbids. Where it makes a site's atoms differ, the largest is given. An NQR line leaves out the hyperfine field of that order, which would split it.", "The remaining notes are on the crystal's structure and ground state.", "Without a U, r²SCAN can turn an insulating sulfide or selenide with moments into a metal, as r²SCAN did GaV₄S₈ in our tests, though most such metals had no gap in HSE06 either.", "r²SCAN can give a metal moments that are too large, or that the real one lacks, and can choose the wrong order."], "caution": "Some of these results are doubtful; see the notes after them.", "structure": {"cell": {"a": 9.677}, "sites": [["Cu", "4a", 0, 0, 0], ["V", "16e", 0.3873, 0.3873, 0.3873], ["S", "16e", 0.1338, 0.1338, 0.1338], ["S", "16e", 0.6264, 0.6264, 0.6264]], "relaxed_in": "r²SCAN", "starting_structure": "a calculated one from the Alexandria database"}, "values": {"sites": {"Cu": {"Vzz_1e21_V_per_m2": 0.0}, "V": {"Vzz_1e21_V_per_m2": 0.02}, "S1": {"Vzz_1e21_V_per_m2": 1.34, "asymmetry": 0.0, "isotope": "33S", "quadrupole_coupling_size_MHz": 2.24, "highest_NQR_line_MHz": 1.12}, "S2": {"Vzz_1e21_V_per_m2": -3.07, "asymmetry": 0.0, "isotope": "33S", "quadrupole_coupling_size_MHz": 5.16, "highest_NQR_line_MHz": 2.58}}}, "ground_state": {"method": "r²SCAN", "program": "dft", "energy_above_hull_meV_per_atom": 6, "magnetic_order": "ferromagnetic"}, "notes_on_the_results": {"notes": ["At V, a coarser mesh of k-points changes the gradient by 55%.", "Among the atoms of V, Vzz lies along 4 different directions.", "By Löwdin's projections, V's d orbitals hold 3.68 electrons, and dxy + dx²−y² − (dxz + dyz)/2 − dz² is −0.04, with z along the axis of Vzz. These counts move charge from anions to cations, so they compare only between sites with like neighbours, and to about 0.03 electron. A positive imbalance makes Vzz more positive, but uneven p orbitals, which aren't counted, often outweigh it.", "At S1 and S2, a coarser mesh of k-points may change the gradient by up to a quarter, or by 0.04 × 10²¹ V/m² where it is small.", "At V the asymmetry comes out as 0.00, with Vzz along ⟨111⟩, and 51V's coupling and highest NQR line as 0.025 and 0.005 MHz. Only Vzz is given as a value, and it shows only that the gradient is near zero, since in a metal so small a one may be mostly the k-mesh's noise."]}, "run_times": {"this_property": ["r²SCAN single point with electric field gradients (13 atoms, 1,024 k-points, spin-polarised): 32 s on 16 vCPUs (AMD EPYC).", "r²SCAN single point with electric field gradients (13 atoms, 432 k-points, spin-polarised): 50 s on 4 vCPUs (AMD EPYC).", "r²SCAN single point (13 atoms, 432 k-points, spin-polarised): 69 s on 4 vCPUs (AMD EPYC).", "Together these used 16 vCPU-minutes."]}}